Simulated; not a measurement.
{"formula": "YBiSe3", "space_group": "P2_1/m", "property": "doping limits", "method": {"name": "r²SCAN+rVV10 supercells of the charged native defects, at one k-point, corrected for their size, and set against HSE06's band edges", "program": "VASP 6.6.1, with our DFT code for the band edges and the permittivity, and pydefect 0.10.1 for the correction", "known_error": "Where two crystals' limits differed by 0.75 eV or more, the one with the lower value had reached the higher measured carrier density in 26 of 26 p-type pairs, mostly against three oxides, and 36 of 47 n-type ones, and in wide gaps the limits can be too hopeful by 0.7 eV or more."}, "notes": ["The limits are from vacancies of Y, Bi and Se; interstitial Y, Bi and Se; the antisites Se on Y, Se on Bi, Y on Se, Bi on Y and Bi on Se. Net charges are in brackets, with any spin. With its electrons paired, each is taken at its usual charges, or, if it has none, at growing charges of both signs, up to one that is too great for it, and beyond 4 only as far as its ions' full charges lead. Unpaired electrons are tried where one of those states has a level for them. A listed state needn't be the defect's stable one anywhere in the gap, and at a high charge may include carriers that the host traps beside it. The supercell has 50 atoms, and its images lie 10.9 Å apart. There, at one mean-value k-point, away from Γ, VASP relaxed 75 defect structures with PBEsol, and then, with r²SCAN+rVV10, each defect's best at each charge that it held. A relaxation stops, often at its first step in the second functional, once it is predicted to gain under 4 meV more in the first or 8 meV in the second, and that gain is counted. One that runs out of steps may have up to 50 meV left. The size correction (after Kumagai and Oba) uses a static permittivity of 12 to 38 by axis.", "A limit is the Fermi level at which the first of these native defects costs nothing, and says nothing of whether a dopant dissolves or is shallow.", "The remaining notes are on the crystal's structure and ground state.", "Without spin–orbit coupling, the gap in r²SCAN+rVV10 of a compound of Pb, Bi or Po can be far wider than the real one, as it is in PbTe and Bi₂Te₃.", "With spin–orbit coupling a gap in r²SCAN+rVV10 is usually too narrow, so it needn't be nearer the real one than the gap without."], "structure": {"cell": {"a": 7.117, "b": 4.118, "c": 10.389, "beta": 100.81}, "sites": [["Y", "2e", 0.235, 0.25, 0.4784], ["Bi", "2e", 0.3505, 0.25, 0.8555], ["Se", "2e", 0.5559, 0.25, 0.3531], ["Se", "2e", 0.748, 0.25, -0.0154], ["Se", "2e", 0.9761, 0.25, 0.6638]], "relaxed_in": "r²SCAN+rVV10", "starting_structure": "a calculated one from the Alexandria database"}, "values": {"host_band_gap_eV": 1.92, "p_type_limit_above_valence_band_eV": 0.51, "n_type_limit_below_conduction_band_eV": 0.33, "growth_for_these_limits": "the best for each doping"}, "ground_state": {"method": "r²SCAN+rVV10", "program": "our DFT code", "energy_above_hull_meV_per_atom": 36, "magnetic_order": "none"}, "notes_on_the_results": {"notes": ["Aligned by the mean electrostatic potential, HSE06's valence-band top lies 0.17 eV below r²SCAN+rVV10's, and its conduction-band bottom 0.11 eV above r²SCAN+rVV10's, whose gap is 1.64 eV with the supercell's settings. These values leave out spin–orbit coupling, which narrows the ground state's gap by 0.78 eV. The chemical potentials are bounded by the crystal's competing phases, calculated in our DFT code with r²SCAN+rVV10 at 0 K. Any lower form of its own formula is ignored. These energies put the crystal 36 meV per atom above its competing phases of other formulas, so it is taken as level with them, which narrows the chemical potentials' range or fixes them.", "p-type limit: 0.51 eV, counted from the valence-band top into the gap. With the Fermi level there, interstitial Bi (3+) and interstitial Y (3+) cost nothing. This is with chemical potentials, counted from the elements at 0 K, of −5.13 eV for Y, −0.75 eV for Bi and −0.23 eV for Se, in equilibrium with solid Bi₂Se₃ from the Materials Project, solid Y₂Se₃ from the Materials Project and solid Y₈Se₁₅ (structure by analogy). The limit depends on how stable solid Y₈Se₁₅ really is, for which only a predicted structure was used.", "In that growth, with the Fermi level at the valence-band top, the formation energies, in the order in which the donors would pin it, are −1.54 eV for interstitial Bi (3+), −1.54 eV for interstitial Y (3+), 0.07 eV for the Se vacancy (2+), 0.56 eV for Y on Se (5+), 1.37 eV for Y on Se (4+, spin 1/2), 1.64 eV for Y on Se (3+), 0.89 eV for the Se vacancy (+, spin 1/2), 0.92 eV for Se on Bi (+), 1.09 eV for Se on Y (+), 2.51 eV for Y on Se (2+, spin 1/2) and 3.57 eV for Y on Se (+). For a lower form of Y on Se (5+) there is only a rough estimate from PBEsol, by which it would pin the Fermi level later. Interstitial Bi (3+) has 6 Se at 2.86 to 3.21 Å.", "n-type limit: 0.33 eV, counted from the conduction-band bottom into the gap. With the Fermi level there, the Y vacancy (3−) and Bi on Se (−) cost nothing. This is with chemical potentials, counted from the elements at 0 K, of −4.40 eV for Y, −0.01 eV for Bi and −0.72 eV for Se, in equilibrium with solid Bi₂Se₃ from the Materials Project and solid Y₂Se₃ from the Materials Project.", "In that growth, with the Fermi level at the conduction-band bottom, the formation energies, in the order in which the acceptors would pin it, are −1.00 eV for the Y vacancy (3−), −0.33 eV for Bi on Se (−), −0.93 eV for the Bi vacancy (3−), −0.26 eV for the Se vacancy (2−), −0.02 eV for Se on Y (5−), 0.05 eV for Se on Y (3−), 0.36 eV for Se on Y (4−, spin 1/2), 0.55 eV for the Bi vacancy (2−, spin 1/2), 0.69 eV for interstitial Se (2−), 0.54 eV for the Se vacancy (−, spin 1/2), 1.21 eV for Se on Y (2−, spin 1/2), 1.68 eV for interstitial Se (−, spin 1/2), 1.99 eV for Se on Y (−) and 3.45 eV for Y on Se (−). Where a defect costs more at a greater charge, by these energies it never takes that charge with the Fermi level in the gap. For Y on Se (3−) there is only a rough estimate from PBEsol, by which it would pin the Fermi level later. Around the Y vacancy (3−), its 6 nearest Se (at first 2.80 to 2.92 Å away) move by up to 0.4 Å outwards and 0.1 Å inwards.", "Interstitial Bi (5+), interstitial Bi (4+), Se on Y (3+), Se on Y (2+), Bi on Y (2+) and Bi on Y (+) are left out, since each doesn't hold that charge here, and takes electrons from the valence band or from distant atoms. Whether a defect holds a charge was tested only in PBEsol or r²SCAN, so a state that is left out might be held with the Fermi level between r²SCAN's band edge and HSE06's."]}, "run_times": {"this_property": ["Our DFT code, r²SCAN single point, 2 runs (10 atoms): 10 s (36 k-points) and 18 s (144 k-points) on 4 vCPUs (AMD EPYC).", "Our DFT code, r²SCAN single point with band energies (10 atoms, 36 k-points, bands at 89 k-points): 8 s on 16 vCPUs (AMD EPYC).", "Our DFT code, r²SCAN single point with band energies, 2 runs (10 atoms, 36 k-points): 14 s (bands at 19 k-points) and 16 s (bands at 41 k-points) on 4 vCPUs (AMD EPYC).", "Our DFT code, HSE06 single point with band energies (10 atoms, 36 k-points, bands at 5 k-points): 2.4 min on 16 vCPUs (AMD EPYC).", "Our DFT code, r²SCAN single point with band energies (10 atoms, 72 k-points, bands at 4 k-points): 16 s on 4 vCPUs (AMD EPYC).", "Our DFT code, r²SCAN DFPT Γ-point phonons, permittivity and Born charges with their ground state (10 atoms, 48 k-points, further k-points of its own for the field's response): 1.7 min on 16 vCPUs (AMD EPYC).", "pydefect, finite-size charge corrections, 101 runs: 2 to 4 s each on 4 vCPUs, summing to 4.7 min.", "Its runs, timed or not, include those on the perfect crystal, and any on an element, but not those behind its hull of competing phases."]}}